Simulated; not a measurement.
{"conductor": "Rh (fcc)", "grain_boundary": "asymmetric 52.2° boundary (3 -4 0)/(2 -11 10) (Σ75)", "guest": "N", "series": ["3.69 guests per nm² at the asymmetric 52.2° boundary (3 -4 0)/(2 -11 10) (Σ75) of Rh (fcc)"], "method_of_the_energies": "Plane-wave PAW DFT in our DFT code, at 0 K, without vibrations or spin–orbit coupling. The periodic cell has 242 atoms, and two boundaries about 15 Å apart, which an inversion makes alike. r²SCAN relaxed its atoms (to 0.015 eV/Å, on a coarser mesh, and without the program's test for saddles) and its third vector. The energies are single points on a mesh of 20 k-points in the whole zone, in a single layer along the normal, with a Gaussian smearing of 0.15 eV extrapolated to none, and with the search for lower electronic states on. Those in PBEsol and RPBE are on r²SCAN's structures, scaled evenly to each method's own bulk volume. The plane waves fade out smoothly around 540 eV in r²SCAN, 510 eV in PBEsol and 510 eV in RPBE. The segregation energy is the mean cost of moving a guest to the boundary from the perfect crystal, so a negative one favours the boundary. In the perfect crystal the guest has the lowest of 3 forms that r²SCAN relaxed, in holes that a learned potential proposed or in an atom's place. That cell is fixed, and has 144 sites and 72 k-points. Any of the host's atoms that are gained or lost count at the bulk's energy. The clean boundary has the same cutoffs and k-points.", "method_of_the_resistance": "Landauer transmission at zero bias between two semi-infinite perfect crystals, from plane-wave PAW DFT in our DFT code, in r²SCAN, PBEsol and LAK (the meta-GGA of Lebeda, Aschebrock and Kümmel), all on one structure. The junction's potential comes from a slab of 356 atoms, with about 15 Å or more of each crystal, k-points that span 38 Å or more, a Gaussian smearing of 0.1 eV and no search for lower electronic states. Each crystal's potential comes from a bulk run of its own. The plane waves fade out smoothly around 540 eV in r²SCAN, 510 eV in PBEsol and 570 eV in LAK. The conductance per area, G, is averaged over the electrons' energies at 300 K, with the atoms at rest, and is summed over 52 inequivalent k-points in r²SCAN, on a fixed mesh of 10×10. With G₁ and G₂ the perfect crystals' ballistic conductances, the specific resistance is 1/G − (1/G₁ + 1/G₂)/2, a formula that takes the arriving electrons' directions to be randomised. 1 fΩ m² is 10⁻¹⁵ Ω m². The junction is one boundary of the periodic cell, cut midway to the next on each side, and not relaxed again. The program's second, refined self-consistent run was left out.", "structure_found_by": "The clean boundary is the lowest that r²SCAN relaxed after a search on learned potentials. Each of its repeats was given 4 guests. 2 independent searches, and one more from their best, made 4,898 trials on the learned NEP89 and PET-MAD-XS, many with annealing, that varied the guests' places and the host's atoms. The learned PET-MAD ranked the best, and another learned potential annealed the lowest again. r²SCAN relaxed 12 candidates, and this is the lowest that ended soundly, as the relaxation's mesh ranked them. No larger repeat was tried, and the search kept the boundary to a layer about 10 Å thick. The host could rebuild, so the added resistance includes any change of the host's own form, and the segregation energy any gain that the clean boundary's search had missed.", "tests": "For three lone O and C atoms at such boundaries in Ru and Cu, finer meshes at the boundary changed the segregation energy by at most 0.025 eV (2.5%). A finer sum over k-points, with 15 Å of each crystal in place of 11, changed the added resistance by at most 3% of itself. Thicker grains weren't tested with a guest. Without one, grains about 1.7 times as thick changed the resistance by 7% in MoSi2, by 4% in Cu and by under 2% in seven other conductors. On 15 ordered grain boundaries in 11 conductors, 25 Å of each crystal in the slab changed the resistance by at most 0.5%. As a second code, SIESTA with TBtrans repeated 21 of our smaller general boundaries and faults in PBEsol, on the same structures and by the same formula. Of those, 9 had guests, and all were drawn at random. Our DFT code's whole resistance differed from SIESTA's by a median 0.9%, and by at most 19%.", "lab_check": "We found no usable measurement of what a known amount of an impurity adds to a boundary's resistance. On elemental metals' clean boundaries this method missed its lab check, as in earlier studies, since real polycrystals resisted up to several times as much. These energies haven't been compared with measurements.", "geometry": {"chosen": "At random, from the boundaries with unlike planes on the two sides that fit a small periodic cell, are turned by over 15° and lie over 10° from a symmetric one, leaving out those near Σ3 to Σ11. It stands for a general boundary, but isn't a draw from a real film's.", "lower grain": {"plane": "(3 -4 0)", "along_x": "[4 3 1]"}, "upper grain": {"plane": "(2 -11 10)", "along_x": "[5 0 -1]"}, "disorientation_deg": 52.2, "that_smallest_equivalent_rotation's_axis_from_the_boundary's_normal_deg": 90, "sigma": 75, "largest_strain_of_either_grain_in_the_plane_percent": 0.0, "r²SCAN_lattice_constants_A": [3.801, 3.801, 3.801]}, "doubts": ["Some of these results are doubtful; see the notes after them."], "guests_per_nm2": 3.69, "segregation_energy_eV": {"r²SCAN": -1.34, "PBEsol": -1.25, "RPBE": -1.19}, "resistance": {"r²SCAN": {"specific_resistance_fOhm_m2": 0.506, "conductance_per_fOhm_m2": 1.069, "perfect_crystal's_ballistic_conductance_per_fOhm_m2": {"lower grain": 2.34, "upper grain": 2.32}, "percent_of_channels_reflected": {"lower grain": 54.3, "upper grain": 53.9}, "percent_that_must_reflect_for_want_of_a_channel_at_the_same_wavevector_of_this_cell": {"lower grain": 3.0, "upper grain": 2.0}, "change_in_the_resistance_on_every_other_k_point_percent": 1.0}, "PBEsol": {"specific_resistance_fOhm_m2": 0.512, "conductance_per_fOhm_m2": 1.059, "perfect_crystal's_ballistic_conductance_per_fOhm_m2": {"lower grain": 2.33, "upper grain": 2.3}, "percent_of_channels_reflected": {"lower grain": 54.5, "upper grain": 54.0}, "percent_that_must_reflect_for_want_of_a_channel_at_the_same_wavevector_of_this_cell": {"lower grain": 3.0, "upper grain": 2.0}, "change_in_the_resistance_on_every_other_k_point_percent": 0.9}, "LAK": {"specific_resistance_fOhm_m2": 0.499, "conductance_per_fOhm_m2": 1.08, "perfect_crystal's_ballistic_conductance_per_fOhm_m2": {"lower grain": 2.35, "upper grain": 2.33}, "percent_of_channels_reflected": {"lower grain": 54.1, "upper grain": 53.7}, "percent_that_must_reflect_for_want_of_a_channel_at_the_same_wavevector_of_this_cell": {"lower grain": 3.0, "upper grain": 2.0}, "change_in_the_resistance_on_every_other_k_point_percent": 0.6}}, "its_range_across_methods_as_percent_of_their_mean": 2.6, "resistivity_that_one_such_boundary_across_a_line_every_10_nm_would_add_uOhm_cm": {"r²SCAN": 5.06, "PBEsol": 5.12, "LAK": 4.99}, "the_clean_boundary": {"r²SCAN_energy_J_m2": 1.53, "specific_resistance_fOhm_m2": {"r²SCAN": 0.414, "PBEsol": 0.423, "LAK": 0.403}}, "added_resistance": {"fOhm_m2": {"r²SCAN": 0.092, "PBEsol": 0.089, "LAK": 0.097}, "as_percent_of_the_clean": {"r²SCAN": 22.3, "PBEsol": 21.0, "LAK": 24.0}, "agreement": "Every method has the resistance rise.", "fOhm_m2_on_every_other_k_point": {"r²SCAN": 0.096, "PBEsol": 0.091, "LAK": 0.1}}, "the_boundary": {"about": "In r²SCAN, against the perfect crystal with as many atoms. An atom is disturbed if its dozen or so nearest neighbours lie, as a root mean square, over 0.27 Å from their places on either side. Those counts, the distances and the holes are of the host's atoms alone. A guest's neighbours reach to 1.25 times its shortest bond to another element, allowing for the atoms' sizes.", "guests": [{"height_over_the_boundary's_plane_A": 0.1, "neighbours_A": [["Rh", 1.99], ["Rh", 2.0], ["Rh", 2.02], ["Rh", 2.09], ["Rh", 2.11]], "Voronoi_volume_A3": 10.6, "Bader_charge_e": -0.85}, {"height_over_the_boundary's_plane_A": 0.5, "neighbours_A": [["Rh", 1.91], ["Rh", 1.94], ["Rh", 1.95], ["Rh", 1.98]], "Voronoi_volume_A3": 10.7, "Bader_charge_e": -0.82}, {"height_over_the_boundary's_plane_A": 0.8, "neighbours_A": [["Rh", 1.89], ["Rh", 1.91], ["Rh", 1.93], ["Rh", 1.94]], "Voronoi_volume_A3": 11.0, "Bader_charge_e": -0.81}, {"height_over_the_boundary's_plane_A": -0.6, "neighbours_A": [["Rh", 1.89], ["Rh", 1.9], ["Rh", 1.93], ["Rh", 1.95]], "Voronoi_volume_A3": 10.9, "Bader_charge_e": -0.81}], "the_guest_in_the_bulk": {"sort": "an added atom", "neighbours_A": [["Rh", 2.0], ["Rh", 2.0], ["Rh", 2.0], ["Rh", 2.0], ["Rh", 2.0], ["Rh", 2.0]], "Voronoi_volume_A3": 8.0, "Bader_charge_e": -0.91}, "with_the_guests": {"repeat's_area_A2": 108.3, "excess_volume_A3_per_A2": 0.56, "disturbed_atoms_per_nm2": 36.0, "thickness_of_their_layer_A": 6.7, "change_in_pairs_within_3.24_A_per_nm2": {"Rh–Rh": -24.0}, "shortest_distances_A": {"Rh–Rh": {"here": 2.43, "in_the_bulk": 2.69}}, "roomiest_hole's_distance_to_its_atoms_A": {"here": 2.27, "in_the_bulk": 1.9}}, "clean": {"repeat's_area_A2": 108.3, "excess_volume_A3_per_A2": 0.29, "disturbed_atoms_per_nm2": 36.0, "thickness_of_their_layer_A": 7.5, "change_in_pairs_within_3.24_A_per_nm2": {"Rh–Rh": -22.2}, "shortest_distances_A": {"Rh–Rh": {"here": 2.46, "in_the_bulk": 2.69}}, "roomiest_hole's_distance_to_its_atoms_A": {"here": 2.19, "in_the_bulk": 1.9}}}, "structure": {"repeat_in_the_plane_A": [[9.6897, 0.0, 0.0], [2.2361, 11.1804, 0.0]], "lower_crystal": {"fills_the_heights_below_A": 0.0, "vectors_A": [[0.7454, 3.7268, 0.0], [-8.9443, 3.7268, 0.0], [-2.6088, 0.5218, 0.3801]], "atoms_A": [["Rh", 6.895, 3.466, -0.19]]}, "atoms_between_A": [["Rh", 5.025, 7.711, 0.197], ["Rh", 3.548, 0.261, 0.203], ["Rh", 4.29, 3.987, 0.212], ["Rh", 2.422, 8.24, 0.567], ["Rh", 1.678, 4.505, 0.569], ["Rh", 0.936, 0.785, 0.571], ["Rh", 9.503, 8.757, 0.932], ["Rh", 8.013, 1.304, 0.946], ["Rh", 8.761, 5.031, 0.962], ["Rh", 6.893, 9.279, 1.326], ["Rh", 6.154, 5.555, 1.328], ["Rh", 5.411, 1.828, 1.333], ["Rh", 3.531, 6.074, 1.707], ["Rh", 4.282, 9.808, 1.709], ["Rh", 2.802, 2.348, 1.715], ["Rh", 10.621, 6.595, 2.079], ["Rh", 11.364, 10.328, 2.091], ["Rh", 9.873, 2.866, 2.092], ["Rh", 8.753, 10.847, 2.441], ["Rh", 8.009, 7.12, 2.455], ["Rh", 7.264, 3.396, 2.459], ["Rh", 5.388, 7.637, 2.834], ["Rh", 4.66, 3.918, 2.859], ["Rh", 3.912, 0.197, 2.86], ["Rh", 2.789, 8.168, 3.223], ["Rh", 1.303, 0.719, 3.229], ["Rh", 2.042, 4.424, 3.23], ["Rh", 9.867, 8.681, 3.588], ["Rh", 8.378, 1.229, 3.599], ["Rh", 9.124, 4.952, 3.61], ["Rh", 7.244, 9.196, 3.967], ["Rh", 6.524, 5.493, 3.999], ["Rh", 5.785, 1.756, 4.003], ["Rh", 4.643, 9.755, 4.354], ["Rh", 3.896, 5.976, 4.39], ["Rh", 3.177, 2.283, 4.4], ["Rh", 1.313, 6.507, 4.741], ["Rh", 10.226, 2.78, 4.763], ["Rh", 2.054, 10.25, 4.786], ["Rh", 9.101, 10.754, 5.062], ["Rh", 8.398, 7.055, 5.116], ["Rh", 7.631, 3.316, 5.156], ["Rh", 5.747, 7.574, 5.463], ["Rh", 5.044, 3.829, 5.502], ["Rh", 4.297, 0.125, 5.532], ["Rh", 3.164, 8.115, 5.858], ["Rh", 2.404, 4.323, 5.893], ["Rh", 1.708, 0.659, 5.894], ["Rh", 10.293, 8.582, 6.214], ["Rh", 8.744, 1.132, 6.258], ["Rh", 9.492, 4.89, 6.289], ["Rh", 7.606, 9.104, 6.639], ["Rh", 6.943, 5.472, 6.668], ["Rh", 6.173, 1.67, 6.688], ["Rh", 5.066, 9.648, 6.95], ["Rh", 4.324, 5.923, 7.066], ["Rh", 3.649, 2.259, 7.135], ["Rh", 0.818, 2.667, 7.393], ["Rh", 1.693, 6.48, 7.45], ["Rh", 9.509, 10.53, 7.577], ["Rh", 8.814, 7.032, 7.756], ["Rh", 2.691, 10.571, 7.803], ["Rh", 7.924, 3.414, 7.879], ["N", 5.93, 6.201, 8.14], ["Rh", 4.607, 0.027, 8.182], ["Rh", 3.654, 8.013, 8.408], ["Rh", 2.545, 4.184, 8.621], ["Rh", 6.434, 7.923, 8.724], ["Rh", 10.822, 8.706, 8.809], ["N", 4.398, 3.2, 8.839], ["Rh", 8.336, 1.093, 8.889], ["Rh", 2.275, 1.357, 9.177], ["N", 1.738, 5.789, 9.265], ["Rh", 5.494, 4.798, 9.352], ["Rh", 5.958, 2.089, 9.484], ["Rh", 4.852, 10.014, 9.506], ["N", 8.535, 3.963, 9.578], ["Rh", 9.611, 5.525, 9.929], ["Rh", 8.628, 10.672, 9.96], ["Rh", 9.991, 2.791, 10.085], ["Rh", 8.821, 8.037, 10.128], ["Rh", 0.383, 0.011, 10.4], ["Rh", 3.263, 6.033, 10.502], ["Rh", 2.949, 8.622, 10.706], ["Rh", 3.75, 3.133, 10.717], ["Rh", 4.153, 0.521, 10.882], ["Rh", 7.001, 6.487, 11.093], ["Rh", 6.706, 9.107, 11.096], ["Rh", 7.422, 3.832, 11.131], ["Rh", 7.855, 1.138, 11.419], ["Rh", 10.426, 9.647, 11.542], ["Rh", 10.8, 7.051, 11.742], ["Rh", 1.552, 4.352, 11.822], ["Rh", 1.891, 1.65, 11.892], ["Rh", 4.502, 10.207, 12.113], ["Rh", 4.831, 7.54, 12.166], ["Rh", 5.185, 4.894, 12.195], ["Rh", 5.621, 2.237, 12.377], ["Rh", 8.226, 10.748, 12.577], ["Rh", 8.556, 8.085, 12.731], ["Rh", 8.935, 5.44, 12.735], ["Rh", 9.331, 2.789, 12.85], ["Rh", 9.695, 0.116, 13.063], ["Rh", 2.632, 8.646, 13.267], ["Rh", 2.99, 5.989, 13.288], ["Rh", 3.363, 3.303, 13.4], ["Rh", 3.753, 0.663, 13.57], ["Rh", 6.36, 9.19, 13.744], ["Rh", 6.702, 6.511, 13.766], ["Rh", 7.093, 3.862, 13.877], ["Rh", 7.462, 1.214, 14.051], ["Rh", 10.066, 9.73, 14.221], ["Rh", 10.442, 7.079, 14.356], ["Rh", 1.12, 4.419, 14.404], ["Rh", 1.496, 1.756, 14.548], ["Rh", 4.114, 10.292, 14.724], ["Rh", 4.485, 7.622, 14.84], ["Rh", 4.86, 4.949, 14.876], ["Rh", 5.241, 2.312, 15.046], ["Rh", 7.843, 10.833, 15.245], ["Rh", 8.212, 8.171, 15.37]], "upper_crystal": {"fills_the_heights_above_A": 15.386, "vectors_A": [[9.6897, 0.0, 0.0], [2.2361, 11.1804, 0.0], [0.3727, -2.6585, 0.1267]], "atoms_A": [["Rh", 8.585, 5.51, 15.45]]}}, "notes_on_the_results": {"doubts": ["The host has changed its form, which the added resistance includes. With the guests taken out again, r²SCAN relaxes it to 0.35 eV a repeat above the clean form, where it has 0.426 fΩ m² against the clean form's 0.414.", "Fewer than two of the independent searches ended on a form that r²SCAN puts within 0.03 J/m² of this one, so a lower one may well exist."]}, "run_times": ["search for the boundary's low forms, on the learned potentials NEP89, PET-MAD-XS and PET-MAD, 3 runs: 3,901 to 4,007 s each on 32 vCPUs (AMD EPYC).", "anneals by molecular dynamics, and relaxations with a learned potential, and not DFT (242 atoms): 677 s on one shared H100.", "r²SCAN relaxation of a form of the boundary, in our DFT code, 12 runs (242 atoms): 18 to 32 s each on one H100.", "r²SCAN single points of the grains' perfect crystals, in our DFT code, 2 runs (1 atoms): 9 to 11 s each on one H200.", "r²SCAN relaxation of the clean boundary, in our DFT code (234 atoms): 13 s on one H200.", "relaxations of the guest in the perfect crystal's holes, on the learned potential PET-MAD (145 atoms): 46 s on 32 vCPUs (Intel Xeon).", "r²SCAN relaxation of the guest in the perfect crystal, in our DFT code, 3 runs (144 to 145 atoms): 11 to 20 s each on one H100.", "r²SCAN single point of the perfect supercell, in our DFT code, 2 runs (144 atoms): 12 to 71 s each on one H200.", "r²SCAN single point of the guest in the perfect crystal, in our DFT code (145 atoms): 107 s on one H100.", "PBEsol relaxation of the bulk, in our DFT code (1 atoms): 6 s on 16 vCPUs (AMD EPYC).", "PBEsol single point of the guest in the perfect crystal, in our DFT code (145 atoms): 64 s on one H100.", "PBEsol single point of the perfect supercell, in our DFT code (144 atoms): 40 s on one H200.", "RPBE relaxation of the bulk, in our DFT code (1 atoms): 6 s on 16 vCPUs (AMD EPYC).", "RPBE single point of the guest in the perfect crystal, in our DFT code (145 atoms): 73 s on one H100.", "RPBE single point of the perfect supercell, in our DFT code (144 atoms): 49 s on one H200.", "r²SCAN single point of the bicrystal with its guests, in our DFT code (242 atoms): 121 s on one H100.", "PBEsol single point of the bicrystal with its guests, in our DFT code (242 atoms): 54 s on one H100.", "PBEsol single points of the grains' perfect crystals, in our DFT code (1 atoms): 9 s on one H200.", "RPBE single point of the bicrystal with its guests, in our DFT code (242 atoms): 65 s on one H100.", "RPBE single points of the grains' perfect crystals, in our DFT code (1 atoms): 26 s on one H200.", "r²SCAN single point of the bicrystal, in our DFT code (234 atoms): 86 s on one H200.", "PBEsol single point of the bicrystal, in our DFT code (234 atoms): 45 s on one H200.", "RPBE single point of the bicrystal, in our DFT code (234 atoms): 47 s on one H200.", "r²SCAN transmission in our DFT code, 2 runs (352 to 356 atoms): 370 to 393 s each on one H100.", "PBEsol transmission in our DFT code (356 atoms): 357 s on one H100.", "LAK transmission in our DFT code (356 atoms): 413 s on one H100.", "r²SCAN transmission in our DFT code (352 atoms): 348 s on one H200.", "PBEsol transmission in our DFT code (352 atoms): 301 s on one H200.", "LAK transmission in our DFT code (352 atoms): 393 s on one H200.", "r²SCAN relaxation of the boundary with its guests taken out again, in our DFT code (234 atoms): 23 s on one H100."]}